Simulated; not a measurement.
{"formula": "C34H22S4", "space_group": "C2/m", "property": "band gap", "method": {"name": "HSE06, without phonons or spin–orbit coupling, but for the values that name the coupling", "program": "dft", "known_error": ""}, "notes": ["Coordinates of k are in the reciprocal axes of the conventional cell."], "values": {"band_gap_eV": 1.25, "gap_type": "direct", "valence_top_at": "zone-boundary point k = (0, 0, 0.5)", "conduction_bottom_at": "zone-boundary point k = (0, 0, 0.5)", "least_direct_gap_eV": 1.25, "band_gap_with_spin_orbit_eV": 1.25}, "structure": {"cell": {"a": 10.385, "b": 20.991, "c": 6.042, "beta": 100.13}, "sites": [["C", "4g", 0, 0.1089, 0], ["C", "4g", 0, 0.2421, 0], ["C", "4g", 0, 0.3132, 0], ["C", "8j", 0.073, 0.3432, 0.1887], ["C", "8j", 0.0688, 0.142, 0.8588], ["C", "8j", 0.0694, 0.2082, 0.8603], ["C", "8j", 0.1419, 0.3125, 0.3815], ["C", "8j", 0.1831, 0.4185, 0.4921], ["C", "8j", 0.201, 0.3533, 0.5464], ["C", "8j", 0.2323, 0.467, 0.6427], ["H", "4g", 0, 0.0573, 0], ["H", "8j", 0.1226, 0.1165, 0.7482], ["H", "8j", 0.1241, 0.2342, 0.7525], ["H", "8j", 0.1435, 0.2612, 0.3952], ["H", "8j", 0.2186, 0.0532, 0.1994], ["H", "8j", 0.256, 0.3387, 0.7079], ["S", "8j", 0.0904, 0.4256, 0.2232]], "relaxed_in": "r²SCAN+rVV10", "starting_structure": "a measured one from the Crystallography Open Database"}, "ground_state": {"method": "r²SCAN+rVV10", "program": "dft", "energy_above_hull_meV_per_atom": 201, "band_gap_eV": 1.0, "magnetic_order": "none"}, "notes_on_the_results": {"notes": ["Spin–orbit coupling doesn't change the gap in r²SCAN on this structure, and so is taken not to change HSE06's."]}, "run_times": {"this_property": ["HSE06 single point with band energies (60 atoms, 24 k-points, bands at 2 k-points): 41 s on 32 vCPUs (AMD EPYC).", "r²SCAN single point, 2 runs (60 atoms): 9 s (16 k-points) and 15 s (60 k-points) on 16 vCPUs (AMD EPYC).", "r²SCAN single point with band energies, 3 runs (60 atoms, 16 k-points): from 10 s (bands at 17 k-points) to 22 s (bands at 73 k-points) on 16 vCPUs (AMD EPYC), summing to 44 s.", "r²SCAN+SOC single point with band energies (60 atoms, 16 k-points, with a search for the band edges over many further k-points): 26 s on 16 vCPUs (AMD EPYC).", "Together these used 47 vCPU-minutes.", "Of these, the runs added for a study of the band edges with spin–orbit coupling (methods run: r²SCAN, r²SCAN+SOC) used 25 vCPU-minutes.", "A calculation may also rest on runs that weren't added for it."]}}